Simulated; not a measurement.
{"formula": "HgCdTe2", "space_group": "Cm", "property": "lattice thermal conductivity", "of": {"temperature_K": 600}, "method": {"name": "the phonons' Boltzmann equation with three-phonon, four-phonon and isotope scattering, and wave-like tunnelling between branches, on forces from r²SCAN+rVV10", "program": "The DFT code, phono3py 4.13 and FourPhonon 1.3, with our own scripts for the force constants", "known_error": "In our tests near 300 K, some in PBEsol, crystals that were too anharmonic for this method or had imaginary modes came out at 0.3 to 4 times the measured value."}, "notes": ["Hg and Cd are ordered here on sites with like surroundings, over which a real sample may mix them at random. The conductivity is the ordered model's. Scattering by disorder is left out, so the disordered alloy's may be several times lower, above all where it mixes unlike masses.", "An element's sites are numbered in the order in which the structure lists them.", "Wavevectors q are in the reciprocal axes of the conventional cell.", "The values leave out spin–orbit coupling.", "The remaining notes are on the crystal's structure and ground state.", "The ground state's two gaps alone don't show whether spin–orbit coupling has inverted the bands.", "With spin–orbit coupling a gap in r²SCAN+rVV10 is usually too narrow, unless the bands are inverted, so it needn't be nearer the real one than the gap without."], "caution": "Some of these results are doubtful; see the notes after them.", "structure": {"cell": {"a": 15.299, "b": 4.614, "c": 7.979, "beta": 100.05}, "sites": [["Hg", "2a", 0, 0, 0], ["Hg", "2a", 0.25, 0, 0.7497], ["Cd", "2a", 0.5001, 0, 0.4996], ["Cd", "2a", 0.7501, 0, 0.2491], ["Te", "2a", 0.1878, 0, 0.0629], ["Te", "2a", 0.4376, 0, 0.812], ["Te", "2a", 0.6872, 0, 0.5613], ["Te", "2a", 0.9374, 0, 0.3134]], "relaxed_in": "r²SCAN+rVV10", "starting_structure": "a calculated one from the Alexandria database"}, "values": {"conductivity_W_per_m_K": null}, "ground_state": {"method": "r²SCAN+rVV10", "program": "dft", "energy_above_hull_meV_per_atom": 5, "magnetic_order": "none"}, "notes_on_the_results": {"notes": ["The conductivity isn't settled, since in displacements as large as thermal motion's at 600 K the cubic forces are 36.9% of the harmonic ones, and we trust force constants of the lattice at rest only up to 30%. The fitted force constants give no imaginary phonon.", "Its phonons' widths are on average 17.2% of their frequencies, counting none as over 100%, where we trust this perturbation theory only up to 8%. Without four-phonon scattering, whose calculated rates are unsure once they are so high, the mean width would be 6.8%. The solution itself came to 0.36 W/(m K), as a mean over directions. That and the figures below may be far off, and count as no values. In our tests, crystals that were too anharmonic mostly came out at 0.4 to 0.9 times their measured conductivities, but CuI at 4 times. The force constants were fitted to the forces in 178 randomly displaced supercells, with Born charges found by perturbation theory with r²SCAN.", "By direction, the solution came to 0.36 W/(m K) along a, 0.38 along b and 0.33 along c.", "The heat capacity is 1.19 MJ/(m³ K). In displacements as large as classical thermal motion's, the cubic forces are 37% of the harmonic ones. The strongest bonds set that figure, which says little of a loosely held atom. Over all the modes, most of which carry little heat, the phonons' widths are on average 17.2% of their frequencies, and would be 6.8% without four-phonon scattering. Four-phonon collisions make 48% of the scattering of those that carry the heat.", "Half of the heat is carried by phonons below 17 cm⁻¹, and nine tenths below 72, in a spectrum that reaches 158. Half is carried by free paths of over 5.5 nm, in modes that hold 0.70% of the heat capacity. Half is carried by phonons that are faster than 1.4 km/s, and half by those that live longer than 4.2 ps. These medians follow whichever modes still carry the heat, so more scattering can raise them.", "By frequency, in steps of 10 cm⁻¹ from zero, the shares of the heat are 25, 30, 7, 8, 6, 7, 6, 6 and 3%, with 3% above 90. By branch, counted from the lowest at each wavevector, the first 6 carry 27, 24, 5, 3, 2 and 3%, and the other 18 together 37%.", "These are the 8 modes with the largest shares of the heat on this mesh of 1,350 wavevectors, each with its number of equivalent wavevectors, its frequency, speed and lifetime, and their joint share: branch 1 at q = (1/5, 1/15, 0), ×4, 8 cm⁻¹, 1.6 km/s, 41 ps, 3.5%; branch 1 at q = (0, 0, 1/9), ×2, 7 cm⁻¹, 1.6 km/s, 67 ps, 3.1%; branch 1 at q = (1/5, 0, 0), ×2, 5 cm⁻¹, 1.3 km/s, 77 ps, 2.4%; branch 2 at q = (1/5, 0, −1/9), ×2, 9 cm⁻¹, 2.0 km/s, 34 ps, 2.3%; branch 2 at q = (0, 0, 1/9), ×2, 7 cm⁻¹, 1.5 km/s, 55 ps, 2.3%; branch 2 at q = (1/5, 0, 0), ×2, 6 cm⁻¹, 1.2 km/s, 84 ps, 2.2%; branch 2 at q = (1/5, 1/15, 0), ×4, 11 cm⁻¹, 1.8 km/s, 21 ps, 2.1%; branch 2 at q = (0, 1/15, 1/9), ×4, 10 cm⁻¹, 1.8 km/s, 18 ps, 1.9%. The modes nearest Γ also stand for the longer waves that the mesh misses, so their shares, and those of the lowest frequencies, depend on the mesh. The four-phonon rates are sampled at random, so the lifetime and share of a mode that is scattered mostly that way can be far off.", "It would be 128% higher without four-phonon scattering, the same with one isotope of each element, and 1% lower by relaxation times, which treat every collision as resisting the flow. The rise without four-phonon scattering is more than those collisions' share suggests, partly since it rests on modes with little other scattering, which are sampled coarsely. Tunnelling between modes gives 38% of it, or 0.14 W/(m K), which is left out of the shares of the heat above. Our own correction for the longest sound waves, which phono3py's mesh samples poorly, gives 8% of the conductivity. In grains of 100 nm, whose walls scatter every phonon, it is 0.32 W/(m K), or 89% as much. Of the heat in those grains, tunnelling aside, half is carried below 26 cm⁻¹ and nine tenths below 74, and the lowest three branches carry 47%. With the bulk crystal's tunnelling, the conductivity within such a grain is 0.31 W/(m K) along a, 0.35 along b and 0.30 along c. Tunnelling isn't calculated again for the mean values without four-phonon scattering, with one isotope of each element and in grains, but is held at 0.14 W/(m K).", "By the fitted force constants, the lowest optical mode at Γ is 17 cm⁻¹, moving the atoms mostly along b, with 72% of its kinetic energy on Hg (40% on Hg1 and 32% on Hg2) and 27% on Te (14% on Te2 and 12% on Te3); and the lowest mode of the waves that double the cell, at q = (1/2, 1/2, 1/2), is 15 cm⁻¹, with 74% of its kinetic energy on Hg (40% on Hg2 and 34% on Hg1) and 23% on Te. Under 40 cm⁻¹ the fit can be off by tens of cm⁻¹, and can hide a weak instability.", "At 600 K its phonons are strongly damped. Heat then also shifts their frequencies, which is left out, and can change the value by a third or more.", "A separate calculation of its harmonic spectrum, by frozen waves, found no imaginary mode at its own wavevectors.", "The remaining notes are on the crystal's structure and ground state.", "In r²SCAN+rVV10, a gap as narrow as this crystal's is often half the real one, or less."]}, "run_times": {"this_property": ["Drawing of randomly displaced supercells: 1 s on 4 vCPUs (AMD EPYC).", "r²SCAN+rVV10 single point, 182 runs: from 15 s (24 atoms, 18 k-points) to 71 s (40 atoms, 24 k-points) on 16 vCPUs (AMD EPYC), summing to 88 min.", "r²SCAN DFPT permittivity and Born charges with their ground state (8 atoms, 128 k-points, 507-point k-mesh for the density and further k-points of its own for the field's response): 1.9 min on 16 vCPUs (AMD EPYC).", "phono3py and FourPhonon, phonon Boltzmann transport with three-phonon scattering and randomly sampled four-phonon processes, after a fit of force constants to given forces (8 atoms, 1,350 three-phonon q-points): 4.9 min on 16 vCPUs (Intel Xeon).", "Together these used 25 vCPU-hours."]}}